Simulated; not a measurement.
{"formula": "MgIr2Ge2", "space_group": "P4/nmm", "property": "electric field gradients and quadrupole couplings", "method": {"name": "r²SCAN", "program": "dft", "known_error": "These runs use's own PAW data, which differ from the ground state's."}, "notes": ["The gradients are for atoms at rest. Vzz is the tensor's principal value of largest size. A coupling is the size of eQVzz/h, for the isotope's tabulated quadrupole moment Q (Stone, IAEA, INDC(NDS)-0833, 2021). A site's number counts its element's sites in the structure's order.", "Spin–orbit coupling is left out, which can move the gradients at and beside Ir. In our tests it moved some heavy elements' by next to nothing, and Bi's in Bi₂Se₃ by over half."], "caution": "Some of these results are doubtful; see the notes after them.", "structure": {"origin_choice": 2, "cell": {"a": 4.007, "c": 10.575}, "sites": [["Mg", "2c", 0.25, 0.25, 0.2353], ["Ir", "2a", 0.75, 0.25, 0], ["Ir", "2c", 0.25, 0.25, 0.6382], ["Ge", "2b", 0.75, 0.25, 0.5], ["Ge", "2c", 0.25, 0.25, 0.8668]], "relaxed_in": "r²SCAN", "starting_structure": "a calculated one from the Alexandria database"}, "values": {"sites": {"Mg": {"Vzz_1e21_V_per_m2": 0.22, "asymmetry": 0.0, "isotope": "25Mg", "quadrupole_coupling_size_MHz": 1.08, "highest_NQR_line_MHz": 0.324}, "Ir1": {"Vzz_1e21_V_per_m2": 23.3, "asymmetry": 0.0, "Vzz_axis": "along c", "isotope": "191Ir", "quadrupole_coupling_size_MHz": 460, "highest_NQR_line_MHz": 230}, "Ir2": {"Vzz_1e21_V_per_m2": -22.7, "asymmetry": 0.0, "Vzz_axis": "along c (towards a neighbouring Ge)", "isotope": "191Ir", "quadrupole_coupling_size_MHz": 448, "highest_NQR_line_MHz": 224}, "Ge1": {"Vzz_1e21_V_per_m2": -5.62, "asymmetry": 0.0, "isotope": "73Ge", "quadrupole_coupling_size_MHz": 26.6, "highest_NQR_line_MHz": 4.44}, "Ge2": {"Vzz_1e21_V_per_m2": -8.29, "asymmetry": 0.0, "isotope": "73Ge", "quadrupole_coupling_size_MHz": 39.3, "highest_NQR_line_MHz": 6.55}}}, "ground_state": {"method": "r²SCAN", "program": "dft", "energy_above_hull_meV_per_atom": 79, "magnetic_order": "none"}, "notes_on_the_results": {"notes": ["By Löwdin's projections in the DFT code, Ir1's d orbitals hold 8.22 electrons, and dxy + dx²−y² − (dxz + dyz)/2 − dz² is −0.21, with z along the axis of Vzz; Ir2's d orbitals hold 8.24 electrons, and dxy + dx²−y² − (dxz + dyz)/2 − dz² is +0.08, with z along the axis of Vzz. These counts move charge from anions to cations, so they compare only between sites with like neighbours, and to about 0.03 electron. A positive imbalance makes Vzz more positive, but uneven p orbitals, which aren't counted, often outweigh it.", "The gradient at Ir1 and Ir2 is less sure than the known error says.", "At Mg, Ge1 and Ge2, a coarser mesh of k-points may change the gradient by up to a quarter, or by 0.04 × 10²¹ V/m² where it is small."]}, "run_times": {"this_property": ["r²SCAN single point with electric field gradients (10 atoms, 2,250 k-points): 92 s on 4 vCPUs (Intel Xeon).", "r²SCAN single point with electric field gradients on a coarser k-mesh as a check (10 atoms, 1,024 k-points): 40 s on 4 vCPUs (Intel Xeon).", "r²SCAN single point (10 atoms, 486 k-points): 44 s on 4 vCPUs (Intel Xeon).", "Together these used 12 vCPU-minutes."]}}